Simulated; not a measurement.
{"formula": "Sm2Ti2O5S2", "space_group": "I4/mmm", "property": "relaxed structure and ground state", "method": {"name": "r²SCANh", "program": "our DFT code", "in_general": "The crystal is relaxed with density functional theory in our DFT code, a plane-wave PAW code, using r²SCANh, a hybrid of r²SCAN with a tenth of exact exchange, with spin. DFT starts from a learned potential's guess (PET-MAD or PET-OMat) where that lies near the starting structure, and from the starting structure too where the guess goes far. A few collinear magnetic orders are tried wherever a moment survives, and the relaxation keeps the starting symmetry unless such an order lowers it. All this is at 0 K, for perfectly ordered crystals, without zero-point energy, spin–orbit coupling, a Hubbard U or long-range dispersion forces. Here r²SCAN relaxes each crystal first and searches its magnetic orders. r²SCANh then relaxes it again on a coarser k-mesh, and its energy is corrected to the usual mesh by the change that r²SCAN shows between the two. That leaves an error of about 2 meV per atom in an insulator, and up to 20 in a metal. Where both functionals give a crystal no moments and a gap of over 0.15 eV, and r²SCAN shows that the coarser mesh displaces its structure, that is corrected in the same way.", "caveats": ["Sm's empty 4f level may really lie below the conduction band, and narrow the gap.", "Holding 4f in the core can leave false steps in formation energy against La and Lu, which keep it in the valence. We haven't measured them in r²SCANh. A frozen 4f shell overstates the lanthanides' contraction. In our r²SCAN tests against measured cells, insulators' volumes were typically 2% too large with Pr or Nd and 1 to 2% too small with Dy to Tm, against 0.5% too large with Y, La or Lu.", "Our PAW files hold the 4f electrons of Sm in the core, as those of a trivalent ion, so its 4f moments and levels are left out unless a method treats that shell by name."]}, "notes": ["Sm is calculated as trivalent, with its 4f electrons held in the core, so their moment and levels are left out. Its PAW file is pslibrary's, regenerated by Quantum ESPRESSO 7.5's atomic code with an added f projector that was set by agreement with VASP."], "values": {"volume_Å3_per_atom": 15.22, "density_g_per_cm3": 5.36, "band_gap_eV": 1.85, "least_direct_gap_eV": 1.85, "magnetic_order_without_4f_moments": "none"}, "structure": {"cell": {"a": 3.807, "c": 23.101}, "sites": [["Sm", "4e", 0, 0, 0.3346], ["Ti", "4e", 0, 0, 0.0774], ["O", "2a", 0, 0, 0], ["O", "8g", 0, 0.5, 0.097], ["S", "4e", 0, 0, 0.2037]], "relaxed_in": "r²SCANh", "starting_structure": "a measured one from the Crystallography Open Database", "before_relaxation": {"space_group": "I4/mmm", "cell": {"a": 3.819, "c": 22.964}, "sites": [["Sm", "4e", 0, 0, 0.3338], ["Ti", "4e", 0, 0, 0.0781], ["O", "2a", 0, 0, 0], ["O", "8g", 0, 0.5, 0.0975], ["S", "4e", 0, 0, 0.2037]]}}, "measured": ["Measured at an unlisted temperature: a = 3.819 Å and c = 22.964 Å (C. R. Acad. Sci. Paris, T. 1, Serie II 2, 93, 1999; COD 1009075). The relaxed volume is the same. In the measured cell, the relaxed fractional coordinates put every atom within 0.02 Å of its measured place."], "notes_on_the_results": {"notes": ["Relaxed Sm₂Ti₂O₅S₂: space group I4/mmm, 11 atoms in the primitive cell, 15.22 Å³ per atom, 5.36 g/cm³", "Neighbours: Sm has 4 O at 2.47 Å and 5 S (4 at 2.83 and 1 at 3.02 Å). Ti has 5 O (1 at 1.79 and 4 at 1.96 Å) and 1 S at 2.92 Å [TiO₅S octahedron, uneven bonds, angles 77 to 103°]. O1 has 2 Ti at 1.79 Å (180° apart). O2 has 2 Ti at 1.96 Å (153° apart) and 2 Sm at 2.47 Å. S has 5 Sm (4 at 2.83 and 1 at 3.02 Å) and 1 Ti at 2.92 Å. The shortest Sm–Ti distance is 3.37 Å, Ti–Ti 3.58 Å and Sm–Sm 3.81 Å.", "Formation energy: −3.238 eV per atom, from rhombohedral Sm (space group R-3m), hcp Ti (space group P6_3/mmc), O₂ molecules and orthorhombic S₈ (space group Fddd).", "Holding 4f in the core can leave false steps in formation energy against La and Lu, which keep it in the valence. We haven't measured them in r²SCANh. A frozen 4f shell overstates the lanthanides' contraction. In our r²SCAN tests against measured cells, insulators' volumes were typically 2% too large with Pr or Nd and 1 to 2% too small with Dy to Tm, against 0.5% too large with Y, La or Lu. Sm's empty 4f level may really lie below the conduction band, and narrow the gap.", "Magnetism: no moments. Sm's 4f moment is left out, since its 4f electrons are held in the core.", "r²SCAN had relaxed the crystal to 15.31 Å³ per atom.", "Band gap (r²SCANh): 1.85 eV, direct, at Γ. On this structure r²SCAN's gap is 1.17 eV, and direct."]}, "run_times": {"this_calculation": ["Our DFT code, r²SCAN single point, 4 runs (11 atoms): from 6 s (49 k-points) to 18 s (392 k-points) on 4 vCPUs (Intel Xeon), summing to 54 s.", "Our DFT code, r²SCAN relaxation (11 atoms, 49 k-points, 6 steps): 27 s on 4 vCPUs (Intel Xeon).", "Our DFT code, r²SCANh relaxation (11 atoms, 49 k-points, 6 steps): 1.7 min on 16 vCPUs (AMD EPYC).", "Our DFT code, r²SCAN single point with band energies, 5 runs (11 atoms, 49 k-points): from 5 s (bands at 7 k-points) to 11 s (bands at 56 k-points) on 4 vCPUs, summing to 34 s.", "Our DFT code, r²SCANh single point with band energies (11 atoms, 147 k-points, bands at 1 k-point): 47 s on 16 vCPUs (AMD EPYC).", "Together these used 47 vCPU-minutes."]}}